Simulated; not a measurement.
{"step": "MoCp2Cl2* → MoCpCl2* + (Cp)*", "covered_by": "CH3*, 10 in the cell, or 5.7 a nm²", "abbreviations": {"Cp": "cyclopentadienyl, C5H5"}, "face": "Mo(110)", "about": "Part of a network of reactions for the thermal atomic layer deposition of Mo on itself. The slab was cut from the crystal at rev-vdW-DF2's lattice (a = 3.149 Å), and is 6.7 Å thick, with its lowest 50% of atoms held. In rev-vdW-DF2's tests of this slab with Cl, CO and an adatom, a finer k-mesh than the energies' moved an energy of adsorption by up to 0.03 eV (1.5%), a wider cell (where the site was the same) by 0.02 eV (0.8%), and more held layers by 0.02 eV (0.9%), where the percentages are of those energies' mean size. ", "method": "Plane-wave PAW DFT in our DFT code. rev-vdW-DF2 made the structures and vibrations, from starts that learned potentials proposed, and r²SCAN+rVV10, optB88-vdW and RPBE are single points on those structures. optB88-vdW is close kin to rev-vdW-DF2, so their agreement shows little. RPBE has no dispersion, so it binds large fragments too weakly, to the slab and to each other. A star marks what is adsorbed. Energies are electronic, with no zero-point energy unless they say so. PET-MAD ran with D3 dispersion. The slab is Mo100, with its lowest 50 atoms held, in a cell of 1.75 nm² by 27.5 Å, with a dipole correction. Its k-mesh is 2×2 shifted for structures and 3×3 for energies, which are extrapolated from a Gaussian smearing of 0.2 eV. Each energy had a search for lower electronic states. rev-vdW-DF2's also tested for a magnet, and the other methods have spin only where it found one. In a bond or a structure the slab's atoms are marked (s) and the layer's (l), and z is from the slab's highest atom under the layer alone. Atoms count as bonded within 1.22 times the sum of their covalent radii plus 0.1 Å, and hollows of different stacking aren't told apart. Wavenumbers are with the slab held still, so by the reduced mass the stretch of a bond to one of its atoms is too low, by up to about half where that atom is much the lighter. The layer is held still too, so the stretch of a heavy atom's bond to one of its light atoms can be several times too low. The layer's copies are spectators, and whatever the equation names is added to them. Every structure has that same count, which stay whole on the slab but are arranged anew, and its energy is taken against the layer alone, as its own search arranged it, which needn't be the lowest way. What is added can squeeze the spectators into the rest of a small cell, which can cost more than on a wide face at this coverage. Only a metal atom that is added, bare or in a complex, may bond to spectators, and not if one of its ligands is their like. Any other bond to one counts as another species, and so as another step. Whether such a layer would form, or last at a process's temperature, isn't tested here. Each reactant and product is at its lowest found, in a cell of its own with the whole layer. But MoCp2Cl2* was sought by landing the free molecule, so a lower form may lie behind a barrier. A path may pass through such a form, and the values still count from the given one.", "the_layer_alone_in_rev-vdW-DF2": {"copies_by_their_bonds": {"C to 3 Mo; H to 1 Mo": 10}}, "search": "The learned potential PET-MAD began 32 scans, tried tops in 80 further arrangements of the spectators, and refined the lowest. DFT tried 4 of its lowest paths, and a lower one may exist. Moves between sites, of the spectators too, are taken to be faster than the step.", "known_errors": ["Against 15 barriers of small molecules on Ru, Rh, Ir and NiAl, derived from measurements (three are those of functionals that match molecular beams, one of them RPBE), the mean absolute error was 0.41 eV (46% of the mean size) in rev-vdW-DF2, 0.50 (55%) in r²SCAN+rVV10, 0.35 (39%) in optB88-vdW and 0.16 (18%) in RPBE. On average rev-vdW-DF2 put the 7 from the gas 0.56 eV (77%) too low, the 5 splittings on the surface 0.29 eV (31%) too low and the 3 recombinations 0.28 eV (22%) too high. In rev-vdW-DF2, 29 differences between them of over 0.2 eV (0.87 on average) were 58% off, and 86% had the right sign. So rev-vdW-DF2 missed our pass mark (0.2 eV and 25%, with differences under 50% off and 85% right in sign). RPBE met it. Trends between faces are barely tested. No measured case had a halogen, a precursor or a large ligand, or was on Mo or a silicide.", "In all 26 whole reactions that were checked against tabulated enthalpies (of metal halides, carbonyls and RuO₄), all four methods put the way from the gaseous precursor to the film too far uphill, by a mean 1.6 to 1.9 eV a molecule (47% to 57% of the mean size). Their spread doesn't show this error, and how it's shared among the steps is unknown.", "That check is of clean faces. Among spectators only two values were checked, water's binding among O on Ru and CO's barrier to burning among O on Rh (with 0.44 of a layer, against the measured 0.5), and the mean absolute error was 0.18 eV (20% of the mean size) in rev-vdW-DF2, 0.33 (37%) in r²SCAN+rVV10, 0.18 (21%) in optB88-vdW and 0.27 (30%) in RPBE. These are too few for a pass.", "A lower arrangement may exist. A fragment that is no step's reactant has seldom had such a start.", "Of 161 random states and tops on covered faces, a search twice as long from another seed found one lower by over 0.1 eV for 29 (18%), by 1.12 eV at most, and only a higher one for 25. It found one for 1 of the 2 that had none.", "In 14 random cases with no spin in the narrower cells, VASP's r²SCAN+rVV10 gave the saddles' heights over their two ends within 0.008 eV of this program's on average (1.0% of their mean size), and 0.04 eV at worst."], "outcome": "On the lowest proposed path DFT found no saddle, and its products relaxed straight back to the reactants. The path may rise further, so the barrier is a lower bound for it. The top is no stationary point: DFT relaxed it with its reacting coordinates held where PET-MAD's path was highest, and with springs on any other bond within the adsorbate that was about to part.", "top_above_the_reactants_eV": {"covered": {"rev-vdW-DF2": 0.7, "r²SCAN+rVV10": 0.56, "optB88-vdW": 0.59, "RPBE": 0.2, "range": "0.50 eV, 98% of their mean size (0.14 eV without RPBE)"}}, "top_above_the_free_molecule_eV": {"covered": {"rev-vdW-DF2": -0.38, "r²SCAN+rVV10": -0.88, "optB88-vdW": -0.6, "RPBE": 1.58, "range": "2.46 eV, 286% of their mean size (0.50 eV without RPBE)", "signs": "differ, but only by RPBE's"}}, "rates": {"about": "By transition-state theory, at kT/h over the highest in free energy of the top and the two sides, with no tunnelling, diffusion or count of equivalent paths. Where two fragments meet, a constant is per site, and is to be multiplied by both coverages. The adsorbate's atoms vibrate harmonically on a rigid slab, with imaginary modes and those under 50 cm⁻¹ raised to that, which understates the entropy of what is loosely bound. They leave out the layer's own vibrations and the entropy of its arrangements. The products apart have no energy here, so no rise to them is counted.", "°C": [200, 300, 400], "forward": {"rev-vdW-DF2_zero_point_change_to_the_top_eV": 0.01, "rev-vdW-DF2_prefactor_over_the_top_at_300_°C_per_s": "2.3e+13", "log10_rate_constant_per_s": {"rev-vdW-DF2": [5.8, 7.1, 8.1], "r²SCAN+rVV10": [7.2, 8.3, 9.1], "optB88-vdW": [7.0, 8.1, 9.0], "RPBE": [11.2, 11.6, 11.9], "range": [5.4, 4.5, 3.8], "range_without_RPBE": [1.4, 1.2, 1.0]}}, "from_the_gas": {"about": "Of an ideal gas that is trapped at every collision, and then either leaves or takes this step, on 15 sites a nm². It assumes a free way to where the path begins, which may be a ready hole in the layer, so the real chance may be orders of magnitude lower.", "collisions_per_site_and_s_at_10_Pa": [4700.0, 4300.0, 3900.0], "log10_chance_per_collision_if_the_way_in_is_free": {"rev-vdW-DF2": [-0.1, -0.5, -0.9], "r²SCAN+rVV10": [0.0, 0.0, 0.0], "optB88-vdW": [0.0, 0.0, -0.1], "RPBE": [-20.5, -17.6, -15.6], "range": [20.5, 17.6, 15.6], "range_without_RPBE": [0.1, 0.5, 0.9]}}}, "in_rev-vdW-DF2": {"apart": {"MoCp2Cl2*": "C to 2 Mo (×4); C to 1 Mo; H to 1 Mo; Cl to 1 Mo"}, "along_the_path": {"before": {"eV_against_the_top_on_the_structures_mesh": -0.7, "parting_Mo1–C6_Å": 2.4, "bonded": "C to 2 Mo (×4); C to 1 Mo; H to 1 Mo; Cl to 1 Mo"}, "top": {"eV_against_the_top_on_the_structures_mesh": 0.0, "parting_Mo1–C6_Å": 3.56, "bonded": "C to 2 Mo (×4); C to 1 Mo; Cl to 1 Mo"}}, "at_the_top": {"bonds_to_the_slab_Å": {"C2–Mo(s)": [2.32, 2.51], "C4–Mo(s)": [2.33, 2.48], "C6–Mo(s)": [2.4, 2.49], "C8–Mo(s)": [2.23], "C10–Mo(s)": [2.38, 2.61], "Cl22–Mo(s)": [2.57]}, "own_bonds_Å": {"C2–C4": 1.51, "C4–C6": 1.48, "C6–C8": 1.45, "C2–C10": 1.47, "C8–C10": 1.45, "Mo1–C12": 2.23, "Mo1–C14": 2.23, "C12–C14": 1.44, "Mo1–C16": 2.31, "C14–C16": 1.44, "Mo1–C18": 2.33, "C16–C18": 1.42, "Mo1–C20": 2.25, "C12–C20": 1.44, "C18–C20": 1.43, "Mo1–Cl22": 2.44, "Mo1–Cl23": 2.34}, "bader_charge_e": -1.47, "bader_charges_e": {"Mo1": 1.22, "C2": -0.27, "C4": -0.28, "C6": -0.26, "C8": -0.2, "C10": -0.23, "C12": -0.15, "C14": -0.15, "C16": -0.14, "C18": -0.12, "C20": -0.14, "Cl22": -0.66, "Cl23": -0.62}, "work_function_eV": {"the_layer_alone": 3.5, "with_it": 3.67}, "moment_of_the_cell_μB": 2.16, "wavenumbers_cm-1": "18 26 40 49 60 68 72 103 121 126 157 167 196 256 266 278 287 310 338 343 365 544 557 565 567 641 704 724 750 754 760 772 781 786 814 838 853 868 871 891 927 968 969 985 1014 1028 1037 1043 1092 1196 1217 1236 1257 1303 1317 1323 1343 1383 1403 3031 3045 3050 3059 3091 3119 3130 3138 3142 3152", "to_the_nearest_spectators_Å": ["H5–H(l) 1.99", "H11–H(l) 2.10", "H3–H(l) 2.42"], "structure_Å": "Mo1 0.00 0.00 4.72; C2 4.40 1.27 1.95; H3 5.25 1.64 2.54; C4 3.13 2.08 1.92; H5 3.08 2.99 2.53; C6 2.02 1.12 2.01; H7 1.05 1.41 2.42; C8 2.55 -0.22 2.21; H9 2.01 -1.03 2.70; C10 3.99 -0.14 2.07; H11 4.65 -0.89 2.51; C12 0.46 -0.30 6.88; H13 0.51 0.55 7.56; C14 1.55 -0.82 6.09; H15 2.58 -0.47 6.11; C16 1.05 -1.95 5.36; H17 1.62 -2.56 4.66; C18 -0.32 -2.11 5.65; H19 -0.99 -2.84 5.20; C20 -0.71 -1.07 6.57; H21 -1.70 -0.93 6.98; Cl22 -0.80 -0.61 2.50; Cl23 -0.20 2.33 4.56; Mo(s) 5.19 -0.11 0.01; Mo(s) 4.24 2.32 -0.12; Mo(s) 1.58 2.37 0.02; Mo(s) 2.43 -0.26 -0.02; Mo(s) -0.32 -0.30 -0.01; H(l) 4.76 4.05 2.49; H(l) 3.85 -2.82 2.26; H(l) 7.33 2.73 1.95"}}, "notes": ["The clean face's top is no saddle.", "In RPBE the reactant lies above the free molecule at this structure, so barriers and rates from that state mean little there."], "doubts": ["The barrier to getting through the layer from the gas has no estimate here, and may be what limits this step.", "Some of these results are doubtful; see the notes after them."], "notes_on_the_results": {"doubts": ["In rev-vdW-DF2 1 of 6 starts of MoCp2Cl2* didn't stay as they were. The lowest of those became MoH(cyclo[CCHCHCHCH])CpCl* + Cl*, 1.42 eV below the given state, which may be short-lived.", "In rev-vdW-DF2 1 of 5 starts of MoCp2Cl2* on the clean face didn't stay as they were. The lowest of those became Mo(cyclo[CCHCHCHCH])CpCl* + Cl* + H*, 3.15 eV below the given state, which may be short-lived.", "On PET-MAD 28 of 64 starts of MoCp2Cl2* on the clean face broke up, so it may split as it lands. Its state is only the lowest that stayed whole."]}, "run_times": ["a search for a fragment's layers with the learned potential PET-MAD (188 atoms): 8,677 s on 16 vCPUs (Intel Xeon).", "anneals by molecular dynamics, and relaxations with a learned potential, and not DFT (140 atoms): 128 s on one shared H100.", "relaxations with a learned potential, and not DFT (140 atoms): 3 s on one shared H100.", "rev-vdW-DF2 relaxation of a slab in our DFT code, 4 runs (140 atoms): 132 to 286 s each on 16 vCPUs (AMD EPYC, Intel Xeon).", "rev-vdW-DF2 single point on a slab in our DFT code, with a search for lower electronic states, 2 runs (140 atoms): 137 to 637 s each on 16 vCPUs (Intel Xeon).", "a search for a fragment's poses with the learned potential PET-MAD (123 atoms): 696 s on 16 vCPUs (AMD EPYC).", "a search for a step's saddles with the learned potential PET-MAD, 2 runs (123 to 163 atoms): 6,213 to 8,614 s each on 16 vCPUs (AMD EPYC, Intel Xeon).", "a search for a fragment's poses among spectators with the learned potential PET-MAD (163 atoms): 909 s on 16 vCPUs (AMD EPYC).", "rev-vdW-DF2 search for a saddle and its ends in our DFT code, with the learned potential PET-MAD choosing the steps (163 atoms): 13,599 s on 16 vCPUs (Intel Xeon).", "a run of our DFT code that needed more memory (140 atoms): 289 s on 16 vCPUs (AMD EPYC).", "rev-vdW-DF2 single point on a slab in our DFT code, with a search for lower electronic states, 2 runs (140 to 163 atoms): 316 to 435 s each on 32 vCPUs (AMD EPYC).", "r²SCAN+rVV10 single point on a slab in our DFT code, with a search for lower electronic states (140 atoms): 387 s on 16 vCPUs (AMD EPYC).", "optB88-vdW single point on a slab in our DFT code, with a search for lower electronic states (140 atoms): 258 s on 16 vCPUs (Intel Xeon).", "RPBE single point on a slab in our DFT code, with a search for lower electronic states (140 atoms): 102 s on 16 vCPUs (AMD EPYC).", "r²SCAN+rVV10 single point on a slab in our DFT code, with a search for lower electronic states (163 atoms): 325 s on 32 vCPUs (AMD EPYC).", "optB88-vdW single point on a slab in our DFT code, with a search for lower electronic states (163 atoms): 607 s on 32 vCPUs (Intel Xeon).", "RPBE single point on a slab in our DFT code, with a search for lower electronic states (163 atoms): 557 s on 32 vCPUs (Intel Xeon).", "rev-vdW-DF2 force constants of an adsorbate by finite differences in our DFT code, 4 runs (163 atoms): 3,774 to 6,160 s each on 16 vCPUs (AMD EPYC, Intel Xeon)."]}